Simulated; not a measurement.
{"formula": "K2SrHfTe4", "space_group": "P2/m", "property": "effective masses", "method": {"name": "r²SCAN+rVV10 without spin–orbit coupling or phonons, as the bare bands' conductivity masses, averaged over each edge's carriers at 300 K", "program": "The DFT code and BoltzTraP2 26.3.1", "known_error": "In our tests against HSE06 with spin–orbit coupling, r²SCAN's mean masses were 8% off for the electrons of 12 semiconductors and 13% off for the holes of nine, which were mostly too light."}, "notes": ["A carrier's mass is the harmonic mean over directions.", "The distance to the next band is the least at one k-point, among the states within 0.1 eV of the edge.", "Spin–orbit coupling on its heavy atoms can change the masses markedly.", "The remaining notes are on the crystal's structure and ground state.", "Without spin–orbit coupling, a narrow gap in r²SCAN+rVV10 of a compound of Sb, Te, Hg or Tl can be too wide as well as too narrow.", "With spin–orbit coupling a gap in r²SCAN+rVV10 is usually too narrow, so it needn't be nearer the real one than the gap without."], "values": {"electron_mass_mₑ": 0.51, "electron_masses_by_direction_mₑ": {"along b": 0.19, "along [101]": 1.7, "at 3° from [10−1]": 26}, "electron_density_of_states_mass_mₑ": 1.4, "effective_density_of_conduction_states_at_300_K_per_cm3": 4.2e+19, "conduction_bottom_at": "Γ", "distance_to_the_next_conduction_band_eV": 1.03, "hole_mass_mₑ": 0.42, "hole_masses_by_direction_mₑ": {"along b": 0.19, "along a": 0.7, "normal to the ab plane": 2.1}, "hole_density_of_states_mass_mₑ": 0.59, "effective_density_of_valence_states_at_300_K_per_cm3": 1.1e+19, "valence_top_at": "Γ", "distance_to_the_next_valence_band_eV": 0.22}, "structure": {"cell": {"a": 7.926, "b": 4.41, "c": 8.433, "beta": 106.87}, "sites": [["K", "1a", 0, 0, 0], ["K", "1e", 0.5, 0.5, 0], ["Sr", "1f", 0, 0.5, 0.5], ["Hf", "1g", 0.5, 0, 0.5], ["Te", "2m", 0.2721, 0, 0.7132], ["Te", "2n", 0.2925, 0.5, 0.2972]], "relaxed_in": "r²SCAN+rVV10", "starting_structure": "a calculated one from the Alexandria database"}, "ground_state": {"method": "r²SCAN+rVV10", "program": "dft", "energy_above_hull_meV_per_atom": 33, "magnetic_order": "none"}, "run_times": {"this_property": ["r²SCAN+rVV10 single point with band energies, 6 runs (8 atoms, 80 k-points): from 8 s (bands at 164 k-points) to 20 s (bands at 320 k-points) on 16 vCPUs, summing to 73 s.", "BoltzTraP2, band interpolation and Boltzmann transport (8 atoms, 3 bands, 580 irreducible k-points): 26 s on 4 vCPUs (AMD EPYC).", "Together these used 21 vCPU-minutes."]}}